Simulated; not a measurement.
{"formula": "Y3Sc2Ga3O12", "space_group": "Ia-3d", "property": "electric field gradients and quadrupole couplings", "method": {"name": "r²SCAN", "program": "dft", "known_error": "In our tests on 74 crystals, 83 quadrupole couplings of various elements lay typically 10% from the measured ones, and within 25% four times in five, though small ones can be far off."}, "notes": ["The gradients are for atoms at rest. Vzz is the tensor's principal value of largest size. A coupling is the size of eQVzz/h, for the isotope's tabulated quadrupole moment Q (Stone, IAEA, INDC(NDS)-0833, 2021).", "The remaining notes are on the crystal's structure and ground state.", "The gap in r²SCAN is typically 20 to 30% too narrow, by our tests."], "values": {"sites": {"Y": {"Vzz_1e21_V_per_m2": -4.43, "asymmetry": 0.46}, "Sc": {"Vzz_1e21_V_per_m2": -1.98, "asymmetry": 0.0, "isotope": "45Sc", "quadrupole_coupling_size_MHz": 10.6, "highest_NQR_line_MHz": 2.26}, "Ga": {"Vzz_1e21_V_per_m2": -4.74, "asymmetry": 0.0, "Vzz_axis": "along ⟨100⟩", "isotope": "69Ga", "quadrupole_coupling_size_MHz": 19.6, "highest_NQR_line_MHz": 9.8}, "O": {"Vzz_1e21_V_per_m2": 5.6, "asymmetry": 0.26, "isotope": "17O", "quadrupole_coupling_size_MHz": 3.47, "highest_NQR_line_MHz": 1.03}}}, "structure": {"cell": {"a": 12.482}, "sites": [["Y", "24c", 0.125, 0, 0.25], ["Sc", "16a", 0, 0, 0], ["Ga", "24d", 0.375, 0, 0.25], ["O", "96h", 0.0282, 0.0586, 0.6546]], "relaxed_in": "r²SCAN", "starting_structure": "a calculated one from the Materials Project"}, "ground_state": {"method": "r²SCAN", "program": "dft", "energy_above_hull_meV_per_atom": 0, "magnetic_order": "none"}, "notes_on_the_results": {"notes": ["Among the atoms of Ga, Vzz lies along 3 different directions.", "By Löwdin's projections, Ga's p orbital along the axis of Vzz holds 0.47 electrons, and the two across it 0.43 each on average. These counts move charge from anions to cations, so they compare only between sites with like neighbours, and to about 0.03 electron. In our tests an imbalance of under 0.2 electron followed the gradient poorly."]}, "run_times": {"this_property": ["r²SCAN single point with electric field gradients (80 atoms, 4×4×4 k-mesh): 15 s on 16 vCPUs (AMD EPYC).", "r²SCAN single point (80 atoms, 4×4×4 k-mesh): 40 s on 16 vCPUs (Intel Xeon).", "Together these used 15 vCPU-minutes."]}}